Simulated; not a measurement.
{"material": "amorphous Sn₆₉In₁₉Ga₁₂ oxide", "family": "amorphous oxide semiconductors", "design": {"base": "Sn", "second": "Ga", "second_percent": 12, "third": "In", "third_percent": 19, "fourth": null, "fourth_percent": 0}, "nominal_atomic_percent": {"Ga": 4.22, "In": 6.68, "O": 64.85, "Sn": 24.25}, "method": "One cell of this glass, which learned potentials quenched from the melt and DFT then relaxed. One cell's values scatter about the glass's. Springs kept the hot anions from pairing. So fast a quench leaves more disorder than a real glass has, and the composition may really crystallise or unmix. VASP then calculated the cells in r²SCAN+rVV10 at one k-point, without spin. A cell counts as relaxed if no force is over 0.15 eV/Å. A learned potential proposes how the ions follow a strain or a field, and directions in which it slides are pinned. That can leave one cell's modulus a fifth too high. The moduli are Voigt's averages, an upper bound. Neighbours are counted within 1.32 times the cation's usual distance to its three nearest anions, and their means are over the cations. The mean bond length averages each kind of bond's median. The formation energy is from the elements' crystals and molecules, whose runs had their own cutoff and k-meshes, with no correction. The electrons' responses are plain r²SCAN's. ε∞ is from our DFT code, by perturbation theory on a 3×3×3 mesh, with the cells as VASP had relaxed them. The ions' part of κ is VASP's, with Born charges from a finite field at one k-point. The spectrum is VASP's, of independent electrons on a 3×3×3 mesh, with the empty bands raised by HSE06's shift. Tauc's line is fitted where α is 30,000 to 200,000 per cm, and no gap is given where it ends well below the cells' lowest transitions. The index is at 633 nm, from our DFT code's ε∞, with that spectrum's dispersion.", "check_against_measurements": {"summary": "Against measurements on dense films and bulk glasses of oxides and oxynitrides, this method's mean error, and its root-mean-square error in a change, were: density 1% low and 5% (45 cases); Young's modulus 18% low and 21% (29 cases); index 1% high and 3% (34 cases); dielectric constant κ 3% low and 37% (76 cases); Tauc gap 13% low and 23% (31 cases, and 1 with no value). Over amorphous materials of all sorts, they were 1% high and 2% for 50 bond lengths, and 1% high and 13% for 53 coordination numbers. No formation energy or thermal conductivity was compared. Those cases had ε∞ from VASP's finite field at one k-point, so the index and κ with our DFT code's ε∞ haven't been compared with measurements.", "properties": {"density": {"bar": "met", "least_change_taken_as_resolved": "12%"}, "Young's modulus": {"bar": "missed, with an error in a change of 21% (23% among films), against a bar of 11% and 64% for predicting no change", "least_change_taken_as_resolved": "26%"}, "refractive index": {"bar": "missed, with an error in a change of 4.1% among films, against a bar of 3.5% and 19% for predicting no change", "least_change_taken_as_resolved": "7%"}, "dielectric constant κ": {"bar": "missed, with an error in a change of 37% (45% among films), against a bar of 15% and 90% for predicting no change", "least_change_taken_as_resolved": "57%"}, "mean bond length": {"bar": "missed, with an error in a change of 2.7% among films, against a bar of 2% and 22% for predicting no change", "least_change_taken_as_resolved": "4%"}, "mean coordination number": {"bar": "missed, with an error in a change of 13% (15% among films), against a bar of 10% and 69% for predicting no change", "least_change_taken_as_resolved": "17%"}}}, "atoms_in_the_cell": {"Ga": 3, "In": 7, "O": 63, "Sn": 24}, "density_g_per_cm3": 6.529, "youngs_modulus_gpa": 122.937, "mean_coordination": 5.647, "mean_bond_length_angstrom": 2.064, "formation_energy_ev_per_atom": -1.775, "static_dielectric_constant": 15.094, "refractive_index": 2.136, "bulk_modulus_gpa": 108.406, "shear_modulus_gpa": 46.887, "electronic_dielectric_constant": 4.313, "hse06_gap_between_levels_at_gamma_ev": 2.159, "failures": [], "structure_from_the_learned_potential": {"cubic_cell_side_angstrom": 10.747, "positions_angstrom": {"Ga": [[1.913, 10.024, 0.306], [4.325, 6.052, 3.108], [6.748, 0.542, 8.857]], "In": [[2.675, 3.023, 4.11], [5.321, 8.172, 0.367], [9.782, 1.082, 7.64], [8.932, 2.052, 4.116], [7.44, 7.961, 8.246], [0.092, 4.836, 3.191], [3.733, 2.291, 10.122]], "O": [[7.58, 0.847, 7.21], [5.73, 1.342, 10.147], [7.93, 0.407, 1.469], [5.848, 9.317, 2.086], [8.026, 6.176, 6.583], [4.57, 2.264, 5.141], [2.556, 0.897, 3.382], [0.341, 7.82, 6.759], [8.896, 8.653, 1.215], [8.478, 9.035, 6.728], [0.406, 9.415, 3.907], [4.218, 4.283, 3.513], [3.254, 9.027, 3.383], [7.338, 9.696, 9.658], [2.361, 1.143, 0.574], [10.124, 10.202, 8.932], [7.448, 3.605, 0.46], [10.604, 5.123, 7.119], [6.98, 3.514, 5.906], [9.578, 2.411, 6.099], [4.997, 7.302, 4.274], [2.084, 4.425, 10.369], [3.027, 0.87, 8.613], [9.879, 2.744, 1.126], [1.497, 3.449, 2.402], [4.926, 1.478, 2.248], [4.532, 2.87, 8.0], [6.064, 8.34, 6.344], [5.251, 10.666, 7.582], [0.127, 10.705, 0.813], [2.395, 5.488, 7.644], [8.092, 10.719, 4.329], [10.693, 2.795, 8.835], [2.917, 10.329, 5.976], [3.567, 6.94, 10.19], [0.015, 1.368, 3.544], [9.77, 5.042, 10.001], [7.174, 2.507, 3.084], [0.022, 6.872, 4.348], [8.471, 1.326, 9.635], [6.6, 5.339, 3.768], [8.112, 8.066, 4.148], [5.302, 10.193, 4.714], [0.029, 6.211, 1.549], [7.316, 6.561, 0.123], [1.613, 8.367, 1.2], [1.863, 9.343, 9.306], [10.598, 10.489, 6.158], [7.983, 3.824, 8.262], [9.232, 7.729, 9.291], [0.829, 6.75, 9.597], [2.529, 6.251, 2.466], [4.877, 3.459, 0.737], [9.216, 4.229, 4.302], [1.963, 2.014, 5.907], [5.443, 5.145, 9.212], [5.242, 5.688, 6.702], [3.955, 9.755, 10.737], [5.135, 6.395, 1.507], [3.452, 8.166, 7.394], [5.491, 7.964, 8.996], [2.482, 7.365, 5.024], [1.494, 4.633, 4.765]], "Sn": [[0.749, 1.754, 1.66], [8.923, 4.291, 6.364], [7.737, 9.488, 2.708], [4.0, 8.656, 5.434], [4.319, 10.592, 2.963], [6.074, 4.053, 7.628], [3.798, 9.692, 8.72], [9.291, 6.732, 0.283], [6.701, 6.714, 5.182], [3.72, 1.411, 6.778], [6.501, 1.936, 1.184], [9.091, 3.188, 10.08], [1.986, 6.344, 0.489], [1.282, 6.115, 6.009], [1.26, 0.354, 4.883], [4.12, 6.453, 8.302], [0.262, 8.44, 8.609], [9.857, 8.634, 5.309], [1.541, 7.906, 3.2], [9.053, 10.339, 10.666], [6.019, 5.032, 0.367], [5.904, 3.511, 4.218], [0.785, 4.699, 8.874], [6.916, 10.198, 5.959]]}}, "structure_relaxed_by_dft": {"cubic_cell_side_angstrom": 10.739, "positions_angstrom": {"Ga": [[1.912, 10.022, 0.306], [4.302, 6.056, 3.105], [6.74, 0.548, 8.851]], "In": [[2.677, 3.018, 4.108], [5.34, 8.168, 0.357], [9.775, 1.08, 7.635], [8.922, 2.055, 4.117], [7.447, 7.94, 8.233], [0.097, 4.828, 3.186], [3.715, 2.321, 10.119]], "O": [[7.572, 0.856, 7.195], [5.715, 1.364, 10.132], [7.912, 0.404, 1.466], [5.847, 9.299, 2.086], [8.033, 6.186, 6.581], [4.587, 2.242, 5.143], [2.545, 0.891, 3.371], [0.339, 7.814, 6.75], [8.891, 8.644, 1.221], [8.471, 9.035, 6.722], [0.395, 9.413, 3.9], [4.211, 4.287, 3.53], [3.24, 9.009, 3.367], [7.333, 9.683, 9.649], [2.36, 1.148, 0.564], [10.121, 10.193, 8.931], [7.449, 3.609, 0.467], [10.593, 5.132, 7.118], [6.977, 3.516, 5.908], [9.578, 2.411, 6.1], [4.988, 7.293, 4.277], [2.106, 4.413, 10.35], [3.023, 0.871, 8.608], [9.876, 2.731, 1.119], [1.502, 3.451, 2.397], [4.913, 1.464, 2.23], [4.526, 2.869, 7.991], [6.058, 8.338, 6.333], [5.245, 10.658, 7.571], [0.12, 10.693, 0.823], [2.401, 5.48, 7.632], [8.079, 10.711, 4.327], [10.696, 2.798, 8.827], [2.91, 10.318, 5.965], [3.568, 6.938, 10.178], [0.008, 1.364, 3.542], [9.773, 5.041, 10.002], [7.159, 2.504, 3.085], [0.008, 6.867, 4.341], [8.463, 1.327, 9.631], [6.608, 5.334, 3.763], [8.099, 8.059, 4.144], [5.29, 10.19, 4.7], [0.028, 6.204, 1.548], [7.315, 6.556, 0.135], [1.599, 8.357, 1.192], [1.863, 9.334, 9.297], [10.59, 10.478, 6.161], [7.982, 3.825, 8.267], [9.235, 7.724, 9.296], [0.846, 6.741, 9.58], [2.511, 6.241, 2.468], [4.867, 3.469, 0.756], [9.212, 4.228, 4.3], [1.962, 2.015, 5.907], [5.435, 5.129, 9.218], [5.255, 5.679, 6.694], [3.961, 9.743, 10.737], [5.122, 6.401, 1.504], [3.449, 8.159, 7.388], [5.502, 7.946, 8.984], [2.474, 7.358, 5.014], [1.487, 4.616, 4.771]], "Sn": [[0.758, 1.749, 1.666], [8.922, 4.29, 6.361], [7.731, 9.485, 2.705], [3.993, 8.648, 5.429], [4.307, 10.572, 2.947], [6.074, 4.044, 7.635], [3.793, 9.687, 8.717], [9.284, 6.728, 0.292], [6.697, 6.712, 5.177], [3.717, 1.404, 6.774], [6.492, 1.94, 1.182], [9.089, 3.189, 10.071], [1.996, 6.338, 0.486], [1.284, 6.107, 6.002], [1.253, 0.357, 4.884], [4.124, 6.447, 8.292], [0.265, 8.433, 8.597], [9.846, 8.627, 5.302], [1.522, 7.904, 3.192], [9.045, 10.333, 10.66], [6.014, 5.031, 0.38], [5.898, 3.512, 4.223], [0.79, 4.699, 8.865], [6.901, 10.191, 5.954]]}}, "run_times": ["r²SCAN response to a field in our DFT code, 4 runs (97 to 102 atoms): 27 to 34 s each on one H100."]}